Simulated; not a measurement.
{"formula": "C11H14O2S", "space_group": "P2_1", "property": "Bader charges", "method": {"name": "r²SCAN+rVV10, with Bader's analysis of the density", "program": "our DFT code", "known_error": "In our tests on over 100 crystals, our DFT code's and VASP's mean charges of an element differed by 0.01 e in the median, and by about 0.3 e at most, in perchlorates, where our DFT code's match a calculation with all the electrons."}, "notes": ["Sites are numbered by element in the order of the structure's list, and are given only where an element's atoms differ by 0.05 e or more.", "A Bader charge is not an oxidation state: in a salt it's usually smaller, and in an alloy it also counts how the atoms share the space.", "Our own script averages the atoms' charges, and gives any maximum of the density on a bond between two like atoms of a non-metal or metalloid to those atoms.", "The remaining notes are on the crystal's structure and ground state.", "In a crystal of molecules, the gap in r²SCAN+rVV10 was typically 35 to 45% narrower than by G₀W₀ in our tests."], "structure": {"cell": {"a": 7.378, "b": 5.919, "c": 11.153, "beta": 91.54}, "sites": [["C", "2a", 0.0061, 0, 0.3047], ["C", "2a", 0.0843, 0.1863, 0.3837], ["C", "2a", 0.1188, 0.4086, 0.3188], ["C", "2a", 0.1809, 0.9895, 0.9895], ["C", "2a", 0.2185, 0.1499, 0.9028], ["C", "2a", 0.27, 0.7822, 0.9897], ["C", "2a", 0.3435, 0.1025, 0.8154], ["C", "2a", 0.3974, 0.7364, 0.9029], ["C", "2a", 0.4272, 0.3557, 0.2798], ["C", "2a", 0.4346, 0.8961, 0.8148], ["C", "2a", 0.439, 0.1204, 0.3353], ["H", "2a", 0.0108, 0.7245, 0.5454], ["H", "2a", 0.0446, 0.3607, 0.6419], ["H", "2a", -0.0077, 0.4611, 0.2738], ["H", "2a", 0.1075, 0.5697, 0.7485], ["H", "2a", 0.0841, 1.03, 0.0575], ["H", "2a", 0.1046, 0.9313, 0.2432], ["H", "2a", 0.151, 0.3122, 0.904], ["H", "2a", 0.161, 0.5404, 0.3831], ["H", "2a", 0.2429, 0.6565, 0.0579], ["H", "2a", 0.3709, 0.226, 0.7463], ["H", "2a", 0.3965, -0.0107, 0.2715], ["H", "2a", 0.4247, 0.5868, 0.6287], ["H", "2a", 0.4496, 0.4819, 0.3511], ["H", "2a", 0.4681, 0.5758, 0.9052], ["O", "2a", 0.2497, 0.3914, 0.2279], ["O", "2a", 0.2785, 0.8561, 0.4941], ["S", "2a", 0.2934, 0.1025, 0.463]], "relaxed_in": "r²SCAN+rVV10", "starting_structure": "a measured one from the Crystallography Open Database"}, "values": {"mean_charges_e": {"C": 0.04, "H": 0.05, "O": -1.22, "S": 1.25}, "charges_of_unlike_sites_e": {"C1": -0.01, "C2": -0.13, "C3": 0.48, "C4": -0.04, "C5": -0.04, "C6": -0.06, "C7": -0.05, "C8": -0.05, "C9": 0.52, "C10": -0.01, "C11": -0.16, "H1": 0.09, "H2": 0.02, "H3": 0.06, "H4": 0.03, "H5": 0.05, "H6": 0.02, "H7": 0.05, "H8": 0.05, "H9": 0.09, "H10": 0.04, "H11": 0.05, "H12": 0.09, "H13": 0.04, "H14": 0.06, "O1": -1.1, "O2": -1.34}, "mean_basin_volumes_Å3": {"C": 9.7, "H": 6.2, "O": 16.4, "S": 16.9}}, "ground_state": {"method": "r²SCAN+rVV10", "program": "our DFT code", "energy_above_hull_meV_per_atom": 177, "magnetic_order": "none"}, "notes_on_the_results": {"notes": ["The remaining notes are on the crystal's structure and ground state.", "Its volume ends 6% smaller than in the measured structure from which it began. The calculation leaves out thermal and zero-point expansion."]}, "run_times": {"this_property": ["Our DFT code, r²SCAN+rVV10 single point with Bader charges (56 atoms, 80 k-points): 35 s on 16 vCPUs (AMD EPYC)."]}}